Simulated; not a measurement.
{"series": "Core levels after adsorption of ethyl compounds, EtX, on bare anatase TiO₂(101)", "what_changes": "the head group X", "about": "These values are gathered from the members' own records, and the series may have further members that aren't given here. A pair of members is compared in the methods that have both. The methods disagree on it if two put it in opposite orders, each by more than any stated margin, and it's otherwise too close to tell if one is within that margin. Signs are counted likewise. A percentage is null where the mean size is within the margin. Agreement between methods doesn't show that they're right.", "quantities": [{"quantity": "O 1s binding energy from the clean face's vacuum level, in eV", "methods_and_checks": ["Plane-wave PAW DFT in VASP 6.6.1, as the difference of total energies with and without a core hole, corrected on a surface for the hole's periodic images. Each functional takes the same structure, which r²SCAN+rVV10 in our DFT code relaxed, mostly from a learned potential's proposal. Each element's binding energies are tied to one measured line, so the functionals' agreement on their size shows little, and it's their changes between members that test them. The runs have a frozen core, and on our test molecules r²SCAN's 2p shifts of Al, Si, P and S were on average 6 to 7% larger than all-electron PySCF's, by up to 0.6 eV, and some metals' were off by as large a share or more. A small shift whose initial- and final-state parts nearly cancel can be off by a larger one. A member with unlike atoms of an element gives the sort that its note names. Unless the quantity names an element, that atom can be of another element from one member to the next, as the one that binds comes first. Outside metals each face has its own zero, its vacuum level, so a change of binding energy between faces includes that of their potentials, and spectra wouldn't show it as it stands. Members can differ in their site and coverage, and their own records have the known errors."], "members": [{"member": "EtOH", "note": "1s of O in EtOH, bonded to H and C, and to Ti of the surface", "r²SCAN": 538.86, "HSE06": 538.92, "PBEsol": 538.82}, {"member": "EtCOOH", "note": "1s of O in EtCOOH, bonded to C, and to Ti of the surface", "r²SCAN": 537.87, "HSE06": 537.9, "PBEsol": 537.85}], "agreement": {"margin": 0.1, "all methods": {"on_each_member's_sign": {"agree": 2, "disagree": 0}, "on_each_pair's_order": {"agree": 1, "disagree": 0}}, "HSE06 against r²SCAN": {"on_each_member's_sign": {"agree": 2, "disagree": 0}, "on_each_pair's_order": {"agree": 1, "disagree": 0}, "mean_difference": 0.045, "mean_absolute_difference_as_percent_of_the_mean_size": 0.0, "mean_absolute_difference_in_changes_between_members_as_percent_of_their_mean_size": 3.0}, "PBEsol against r²SCAN": {"on_each_member's_sign": {"agree": 2, "disagree": 0}, "on_each_pair's_order": {"agree": 1, "disagree": 0}, "mean_difference": -0.03, "mean_absolute_difference_as_percent_of_the_mean_size": 0.0, "mean_absolute_difference_in_changes_between_members_as_percent_of_their_mean_size": 2.0}}}, {"quantity": "shift of the named atom's line from the free molecule's, in eV", "methods_and_checks": ["Plane-wave PAW DFT in VASP 6.6.1, as the difference of total energies with and without a core hole, corrected on a surface for the hole's periodic images. Each functional takes the same structure, which r²SCAN+rVV10 in our DFT code relaxed, mostly from a learned potential's proposal. Each element's binding energies are tied to one measured line, so the functionals' agreement on their size shows little, and it's their changes between members that test them. The runs have a frozen core, and on our test molecules r²SCAN's 2p shifts of Al, Si, P and S were on average 6 to 7% larger than all-electron PySCF's, by up to 0.6 eV, and some metals' were off by as large a share or more. A small shift whose initial- and final-state parts nearly cancel can be off by a larger one. A member with unlike atoms of an element gives the sort that its note names. Unless the quantity names an element, that atom can be of another element from one member to the next, as the one that binds comes first. Outside metals each face has its own zero, its vacuum level, so a change of binding energy between faces includes that of their potentials, and spectra wouldn't show it as it stands. Members can differ in their site and coverage, and their own records have the known errors."], "members": [{"member": "EtOH", "note": "1s of O in EtOH, bonded to H and C, and to Ti of the surface; counted from free EtOH's O bonded to H and C", "r²SCAN": 0.09, "HSE06": 0.16, "PBEsol": -0.02}, {"member": "EtSH", "note": "2p3/2 of S in EtSH, bonded to H and C, and to Ti of the surface; counted from free EtSH's S bonded to H and C; its sort is unchecked against measurements", "r²SCAN": -0.2, "HSE06": -0.13, "PBEsol": -0.29}, {"member": "EtCOOH", "note": "1s of O in EtCOOH, bonded to C, and to Ti of the surface; counted from free EtCOOH's O bonded to C", "r²SCAN": -0.19, "HSE06": -0.16, "PBEsol": -0.28}], "agreement": {"margin": 0.1, "all methods": {"on_each_member's_sign": {"agree": 2, "disagree": 0, "too_close_to_tell": 1}, "on_each_pair's_order": {"agree": 2, "disagree": 0, "too_close_to_tell": 1}}, "HSE06 against r²SCAN": {"on_each_member's_sign": {"agree": 2, "disagree": 0, "too_close_to_tell": 1}, "on_each_pair's_order": {"agree": 2, "disagree": 0, "too_close_to_tell": 1}, "mean_difference": 0.0567, "mean_absolute_difference_as_percent_of_the_mean_size": 35.4, "mean_absolute_difference_in_changes_between_members_as_percent_of_their_mean_size": 13.8}, "PBEsol against r²SCAN": {"on_each_member's_sign": {"agree": 2, "disagree": 0, "too_close_to_tell": 1}, "on_each_pair's_order": {"agree": 2, "disagree": 0, "too_close_to_tell": 1}, "mean_difference": -0.0967, "mean_absolute_difference_as_percent_of_the_mean_size": 60.4, "mean_absolute_difference_in_changes_between_members_as_percent_of_their_mean_size": 6.9}}}, {"quantity": "C 1s binding energy from the clean face's vacuum level, in eV", "methods_and_checks": ["Plane-wave PAW DFT in VASP 6.6.1, as the difference of total energies with and without a core hole, corrected on a surface for the hole's periodic images. Each functional takes the same structure, which r²SCAN+rVV10 in our DFT code relaxed, mostly from a learned potential's proposal. Each element's binding energies are tied to one measured line, so the functionals' agreement on their size shows little, and it's their changes between members that test them. The runs have a frozen core, and on our test molecules r²SCAN's 2p shifts of Al, Si, P and S were on average 6 to 7% larger than all-electron PySCF's, by up to 0.6 eV, and some metals' were off by as large a share or more. A small shift whose initial- and final-state parts nearly cancel can be off by a larger one. A member with unlike atoms of an element gives the sort that its note names. Unless the quantity names an element, that atom can be of another element from one member to the next, as the one that binds comes first. Outside metals each face has its own zero, its vacuum level, so a change of binding energy between faces includes that of their potentials, and spectra wouldn't show it as it stands. Members can differ in their site and coverage, and their own records have the known errors."], "members": [{"member": "EtOH", "note": "1s of C in EtOH, bonded to 2 H, O and C", "r²SCAN": 292.16, "HSE06": 292.26, "PBEsol": 292.08}, {"member": "EtSH", "note": "1s of C in EtSH, bonded to 2 H, C and S; its sort is unchecked against measurements", "r²SCAN": 291.04, "HSE06": 291.11, "PBEsol": 291.0}, {"member": "EtCOOH", "note": "1s of C in EtCOOH, bonded to 2 O and C; its own record has a doubt. Its energy was slow to settle, probably as electrons drifted into a level that the hole pulls down, so every functional's value may include some or all of that transfer.", "HSE06": 295.1, "PBEsol": 294.53}]}, {"quantity": "shift from the substrate's own line, of a surface atom that the species has changed, in eV", "methods_and_checks": ["Plane-wave PAW DFT in VASP 6.6.1, as the difference of total energies with and without a core hole, corrected on a surface for the hole's periodic images. Each functional takes the same structure, which r²SCAN+rVV10 in our DFT code relaxed, mostly from a learned potential's proposal. Each element's binding energies are tied to one measured line, so the functionals' agreement on their size shows little, and it's their changes between members that test them. The runs have a frozen core, and on our test molecules r²SCAN's 2p shifts of Al, Si, P and S were on average 6 to 7% larger than all-electron PySCF's, by up to 0.6 eV, and some metals' were off by as large a share or more. A small shift whose initial- and final-state parts nearly cancel can be off by a larger one. A member with unlike atoms of an element gives the sort that its note names. Unless the quantity names an element, that atom can be of another element from one member to the next, as the one that binds comes first. Outside metals each face has its own zero, its vacuum level, so a change of binding energy between faces includes that of their potentials, and spectra wouldn't show it as it stands. Members can differ in their site and coverage, and their own records have the known errors."], "members": [{"member": "EtOH", "note": "2p3/2 of surface Ti bonded to 5 O, and to O of the species", "r²SCAN": 0.05, "HSE06": 0.03, "PBEsol": 0.04}, {"member": "EtSH", "note": "2p3/2 of surface Ti bonded to 5 O, and to S of the species; its sort is unchecked against measurements", "r²SCAN": -0.12, "HSE06": -0.18, "PBEsol": -0.1}, {"member": "EtCOOH", "note": "2p3/2 of surface Ti bonded to 5 O, and to O of the species", "r²SCAN": 0.13, "HSE06": 0.13, "PBEsol": 0.12}], "agreement": {"margin": 0.1, "all methods": {"on_each_member's_sign": {"agree": 1, "disagree": 0, "too_close_to_tell": 2}, "on_each_pair's_order": {"agree": 2, "disagree": 0, "too_close_to_tell": 1}}, "HSE06 against r²SCAN": {"on_each_member's_sign": {"agree": 2, "disagree": 0, "too_close_to_tell": 1}, "on_each_pair's_order": {"agree": 2, "disagree": 0, "too_close_to_tell": 1}, "mean_difference": -0.0267, "mean_absolute_difference_as_percent_of_the_mean_size": null, "mean_absolute_difference_in_changes_between_members_as_percent_of_their_mean_size": 24.0}, "PBEsol against r²SCAN": {"on_each_member's_sign": {"agree": 1, "disagree": 0, "too_close_to_tell": 2}, "on_each_pair's_order": {"agree": 2, "disagree": 0, "too_close_to_tell": 1}, "mean_difference": 0.0, "mean_absolute_difference_as_percent_of_the_mean_size": null, "mean_absolute_difference_in_changes_between_members_as_percent_of_their_mean_size": 12.0}}}]}